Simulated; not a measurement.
{"formula": "BaNiN", "space_group": "Pnma", "property": "plasma frequency and Fermi velocity", "method": {"name": "r²SCAN", "program": "The DFT code and BoltzTraP2 26.3.1", "known_error": "In our tests on 28 metals, its plasma frequencies missed the measured ones by 13% in the median and were mostly too high, most of all in the magnets Fe and FeSn, at 1.7 and 2.6 times the measured."}, "notes": ["BoltzTraP2 interpolated the bands from 228 irreducible k-points. The sums over the Fermi surface are at 300 K, without spin–orbit coupling. The plasma frequency is Drude's, unscreened. All electrons are taken to have one mean free path λ, which isn't calculated. Correlations that make electrons heavier are left out.", "These are the figures of the magnetic order that is given, and can change much with that order.", "The remaining notes are on the crystal's structure and ground state.", "r²SCAN can give a metal moments that are too large, or that the real one lacks, and can choose the wrong order."], "caution": "The crystal's structure or ground state is in some doubt; see the notes after the results.", "values": {"plasma_frequency_eV": 0.44, "rms_fermi_velocity_1e5_m_per_s": 1.16, "resistivity_times_mean_free_path_1e-16_ohm_m2": 406, "lowest_plasma_frequency_eV": 0.4, "highest_plasma_frequency_eV": 0.52, "resistivity_times_mean_free_path_along_best_axis_1e-16_ohm_m2": 279, "resistivity_times_mean_free_path_along_worst_axis_1e-16_ohm_m2": 558}, "structure": {"cell": {"a": 9.647, "b": 13.664, "c": 5.422}, "sites": [["Ba", "4c", 0.0053, 0.25, 0.0195], ["Ba", "8d", 0.1729, 0.0874, 0.4716], ["Ni", "4a", 0, 0, 0], ["Ni", "8d", 0.1444, 0.6624, 0.4387], ["N", "4c", 0.282, 0.25, 0.1512], ["N", "8d", 0.0721, 0.5769, 0.2252]], "relaxed_in": "r²SCAN", "starting_structure": "a measured one from the Crystallography Open Database"}, "ground_state": {"method": "r²SCAN", "program": "dft", "energy_above_hull_meV_per_atom": 0, "magnetic_order": "antiferromagnetic"}, "notes_on_the_results": {"notes": ["The plasma frequency is 0.52 eV along a, 0.40 along c and 0.40 along b, with a root mean square of 0.44. On their own k-mesh, these sums have 0.11 states per eV and atom at the Fermi level.", "The resistivity times λ is 279 × 10⁻¹⁶ Ω m² along a, 498 along c and 558 along b, with a harmonic mean of 406.", "The remaining notes are on the crystal's structure and ground state.", "Without a U, r²SCAN may turn an insulating nitride with moments into a metal: in our tests HSE06 opened a gap of over 0.3 eV in 12 of 40 such metals."]}, "run_times": {"this_property": ["r²SCAN single point with band energies, 14 runs (72 atoms, 60 k-points, spin-polarised): from 6.3 min (bands at 20 k-points) to 24 min (bands at 108 k-points) on 16 vCPUs (AMD EPYC), summing to 3.8 h.", "BoltzTraP2, band interpolation and Boltzmann transport, 4 runs (72 atoms, 36 bands): from 2 s (42 irreducible k-points) to 4 s (228 irreducible k-points) on 4 vCPUs (Intel Xeon), summing to 12 s.", "Together these used 60 vCPU-hours."]}}